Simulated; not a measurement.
{"material": "Fm-3m Ag(111) on Fd-3m HfMo₂(110)", "family": "joints between two conductors", "design": {"substrate": "HfMo2", "film": "Ag", "fit": 1}, "method": "One abrupt interface between two stoichiometric slabs in vacuum, at 0 K, with the film strained to the substrate. Indices are on the axes of each space group's standard setting. Each crystal was relaxed beforehand in r²SCAN+rVV10 in VASP. The learned potential PET-MAD ranked its faces and endings, and with D3 chose the arrangement, and but for magnetic metals and some other magnets set the film's thinning and inner displacements and each slab's far face, which DFT holds as they are. r²SCAN+rVV10 in our DFT code (PAW, 480 eV, dipole correction) relaxed up to 6 Å on each side of the interface, and the same atoms of each slab alone, for up to three pairs of endings. The values are those of the pair with the highest work of separation less the cost of its two cuts, which is the potential's less what the bare slabs gain in DFT.", "check_against_measurements": {"summary": "The works were compared with published values for 30 pairs. The 6 pairs of solid elements, whose values rest on estimated surface energies, were 0.27 J/m² off (root mean square), but the 24 of a metal on a carbide, nitride or boride, mostly measured as liquid drops and then raised by 28% (the median by which the solid metals' calculated surface energies exceed their liquids' measured surface tensions), were 1.3 J/m² too high on average, and their differences hardly beat predicting none (1.15 against 1.26 J/m²). The work functions of 41 faces, nearly all of elements, were 0.31 eV off, and 0.11 eV too low on average. Works between other compounds, and the distance, are unchecked. About a fifth of the library was added after this comparison: most of its magnets, ordered alloys and semimetals, every crystal of over 24 atoms, and those with Pr, Nd or a noble gas.", "properties": {"work of separation": {"bar": "missed, with an error in a change of 1.18 J/m², against a bar of 0.45 and 1.44 for predicting no change", "least_change_taken_as_resolved": "1.45 J/m²"}, "contact potential": {"bar": "missed, with an error in a change of 0.41 eV, against a bar of 0.30 and 0.82 for predicting no change", "least_change_taken_as_resolved": "0.45 eV"}}}, "warnings": ["Nothing tests how far the two crystals would react in time, or whether this interface could be grown. Other faces, endings or oxygen contents can give very different values."], "substrate": {"formula": "HfMo2", "space_group": "Fd-3m", "lattice_lengths_A": [7.535, 7.535, 7.535], "face": "(110)", "cells_in_the_ending": 1, "outer_planes_before_relaxing": "Hf₂Mo₂, Mo₂ at 1.3 Å, Hf₂Mo₂ at 2.7 Å", "on_the_relaxed_bare_face": "each element's outermost atom lies at a depth of 0.0 Å for Mo and 0.1 Å for Hf", "bare_work_function_eV": 4.1}, "film": {"formula": "Ag", "space_group": "Fm-3m", "lattice_lengths_A": [4.083, 4.083, 4.083], "face": "(111)", "cells_in_the_ending": 1, "outer_planes_before_relaxing": "Ag, Ag at 2.4 Å", "note": "The lattice lengths are the unstrained crystal's, and the bare levels the strained film's.", "bare_work_function_eV": 4.51}, "fit": "11 cells of Ag(111) on 2 of HfMo₂(110), with [2-31] along [001], in 80.3 Å² and 115 atoms; the film is strained by +3.9% and −2.6% in the plane and −0.3% along its normal", "values": {"work_of_separation_J_per_m2": 3.02, "shortest_distance_across_A": 2.76, "contact_potential_eV": 0.4}, "standard_errors": {}, "definitions": {"work_of_separation_J_per_m2": "The energy to part the interface into two relaxed slabs, with the film still strained.", "shortest_distance_across_A": "The shortest distance between an atom of the substrate and one of the film.", "contact_potential_eV": "The film's work function less the substrate's, on the bare faces that join."}, "search": ["the learned potential PET-MAD, with D3's dispersion, relaxed 32 placings of 3 pairs of endings, and has a work of separation of 3.05 J/m² for this one", "HfMo₂ ends, before relaxing and in one cell of its face, in Hf₂Mo₂, Mo₂ at 1.3 Å, Hf₂Mo₂ at 2.7 Å"], "other_endings": ["in the same DFT with HfMo₂ ending in Mo, Hf₂Mo₂ at 1.3 Å, Mo₂ at 2.7 Å (the cut goes through a plane of Mo₂, and leaves it partly filled, with Mo), which ranks 0.12 J/m² behind: contact potential +0.38 eV and work of separation 2.93 J/m², with a bare work function of 4.12 eV for HfMo₂ and Ag–Mo nearest across (its joined cell's furthest atom, of Ag, moved 1.64 Å; less sure, for a rearranged joined cell)", "in the same DFT with HfMo₂ ending in Mo₂, Hf₂Mo₂ at 1.3 Å, Mo₂ at 2.7 Å, which ranks 0.35 J/m² behind: contact potential +0.68 eV and work of separation 2.71 J/m², with a bare work function of 3.83 eV for HfMo₂ and Ag–Mo nearest across (its joined cell's furthest atom, of Ag, moved 1.17 Å)"], "bonding": "shortest distance across 2.76 Å (Ag–Mo, the film's atom first); contacts within 1.17 times their covalent radii and 0.7 Å of both atoms' shortest: Ag–Mo 22.4 per nm² at 2.76–3.33 Å, Ag–Hf 18.7 per nm² at 2.80–3.56 Å", "structure": {"cell_A": [[0.0, 7.535, 0.0], [-10.656, 0.0, 0.0], [0.0, 0.0, 38.4]], "symbols": "Mo Mo Hf Hf Mo Mo Mo Mo Hf Hf Mo Mo Mo Mo Hf Hf Mo Mo Mo Mo Hf Hf Mo Mo Mo Mo Hf Hf Mo Mo Mo Mo Hf Hf Mo Mo Mo Mo Hf Hf Mo Mo Mo Mo Hf Hf Mo Mo Mo Mo Hf Hf Mo Mo Mo Mo Hf Hf Mo Mo Ag Ag Ag Ag Ag Ag Ag Ag Ag Ag Ag Ag Ag Ag Ag Ag Ag Ag Ag Ag Ag Ag Ag Ag Ag Ag Ag Ag Ag Ag Ag Ag Ag Ag Ag Ag Ag Ag Ag Ag Ag Ag Ag Ag Ag Ag Ag Ag Ag Ag Ag Ag Ag Ag Ag", "substrate_atoms": 60, "positions_from_the_learned_potential_A": [[-2.65, 2.86, 7.51], [-5.32, 6.56, 7.5], [-2.66, 5.65, 8.67], [-5.32, 3.78, 8.68], [-3.99, 0.94, 8.6], [-1.33, 0.94, 8.6], [-5.32, 6.57, 9.96], [-2.66, 2.85, 9.95], [-5.33, 1.89, 11.27], [-2.66, 0.0, 11.27], [-1.33, 4.71, 11.29], [-3.99, 4.71, 11.29], [-2.66, 2.83, 12.59], [-5.33, 6.59, 12.59], [-2.66, 5.65, 13.93], [-5.33, 3.77, 13.93], [-4.0, 0.94, 13.93], [-1.33, 0.94, 13.93], [-5.33, 6.58, 15.23], [-2.66, 2.83, 15.24], [-5.33, 1.88, 16.54], [-2.67, 7.53, 16.54], [-1.35, 4.68, 16.62], [-3.99, 4.69, 16.62], [-2.67, 2.81, 17.97], [-5.32, 6.59, 17.95], [-2.69, 5.6, 19.16], [-5.31, 3.73, 19.13], [-3.99, 0.88, 19.11], [-1.27, 0.87, 19.12], [-7.98, 2.86, 7.51], [-10.65, 6.56, 7.5], [-7.99, 5.65, 8.67], [-10.65, 3.78, 8.68], [-9.32, 0.94, 8.6], [-6.66, 0.94, 8.6], [-10.65, 6.57, 9.96], [-7.99, 2.85, 9.95], [-10.66, 1.89, 11.27], [-7.99, 0.0, 11.27], [-6.66, 4.71, 11.29], [-9.32, 4.71, 11.29], [-7.99, 2.83, 12.59], [0.0, 6.59, 12.59], [-7.99, 5.65, 13.93], [0.0, 3.77, 13.93], [-9.32, 0.94, 13.93], [-6.66, 0.94, 13.93], [-0.0, 6.57, 15.25], [-7.99, 2.85, 15.24], [-10.65, 1.88, 16.56], [-8.0, 0.03, 16.54], [-6.65, 4.73, 16.62], [-9.32, 4.72, 16.63], [-8.0, 2.87, 17.95], [-0.01, 6.58, 17.95], [-7.98, 5.74, 19.09], [-10.65, 3.8, 19.14], [-9.38, 1.03, 19.2], [-6.7, 1.01, 19.13], [-9.31, 7.48, 30.9], [-9.01, 5.81, 28.55], [-10.64, 6.19, 26.23], [-9.37, 7.23, 23.93], [-9.26, 5.41, 21.58], [-0.59, 2.0, 30.9], [-0.29, 0.33, 28.55], [-1.92, 0.71, 26.23], [-0.72, 1.72, 23.92], [-0.33, 0.02, 21.59], [-10.28, 4.74, 30.9], [-9.97, 3.07, 28.55], [-0.95, 3.45, 26.23], [-10.32, 4.44, 23.95], [-10.14, 2.62, 21.66], [-3.49, 1.31, 30.9], [-3.19, 7.18, 28.55], [-4.83, 0.02, 26.23], [-3.56, 1.17, 23.86], [-3.12, 7.18, 21.58], [-2.53, 4.05, 30.9], [-2.22, 2.39, 28.55], [-3.86, 2.76, 26.23], [-2.59, 3.82, 23.92], [-2.37, 2.38, 21.19], [-1.56, 6.79, 30.9], [-1.26, 5.13, 28.55], [-2.89, 5.5, 26.23], [-1.63, 6.56, 23.94], [-1.32, 4.91, 21.65], [-6.4, 0.63, 30.9], [-6.1, 6.5, 28.55], [-7.73, 6.87, 26.23], [-6.42, 0.41, 23.88], [-5.8, 6.36, 20.97], [-5.43, 3.37, 30.9], [-5.13, 1.7, 28.55], [-6.76, 2.08, 26.23], [-5.53, 3.2, 23.89], [-5.26, 1.66, 21.56], [-4.46, 6.11, 30.9], [-4.16, 4.44, 28.55], [-5.79, 4.82, 26.23], [-4.51, 5.97, 23.87], [-4.16, 4.34, 21.68], [-8.34, 2.68, 30.9], [-8.04, 1.02, 28.55], [-9.67, 1.39, 26.23], [-8.32, 2.48, 23.81], [-8.03, 0.46, 21.62], [-7.37, 5.42, 30.9], [-7.07, 3.76, 28.55], [-8.7, 4.13, 26.23], [-7.34, 5.26, 23.61], [-7.53, 3.33, 20.98]], "relaxed_positions_A": [[-2.65, 2.86, 7.51], [-5.32, 6.56, 7.5], [-2.66, 5.65, 8.67], [-5.32, 3.78, 8.68], [-3.99, 0.94, 8.6], [-1.33, 0.94, 8.6], [-5.32, 6.57, 9.96], [-2.66, 2.85, 9.95], [-5.33, 1.89, 11.27], [-2.66, 0.0, 11.27], [-1.33, 4.71, 11.29], [-3.99, 4.71, 11.29], [-2.66, 2.83, 12.59], [-5.33, 6.59, 12.59], [-2.66, 5.65, 13.93], [-5.33, 3.77, 13.93], [-4.0, 0.94, 13.93], [-1.33, 0.94, 13.93], [-5.33, 6.59, 15.25], [-2.66, 2.82, 15.26], [-5.33, 1.87, 16.58], [-2.67, 7.54, 16.58], [-1.34, 4.71, 16.61], [-4.0, 4.7, 16.6], [-2.66, 2.78, 18.0], [-5.33, 6.62, 17.95], [-2.7, 5.65, 19.13], [-5.33, 3.74, 19.11], [-4.02, 0.91, 19.18], [-1.33, 0.91, 19.16], [-7.98, 2.86, 7.51], [-10.65, 6.56, 7.5], [-7.99, 5.65, 8.67], [-10.65, 3.78, 8.68], [-9.32, 0.94, 8.6], [-6.66, 0.94, 8.6], [-10.65, 6.57, 9.96], [-7.99, 2.85, 9.95], [-10.66, 1.89, 11.27], [-7.99, 0.0, 11.27], [-6.66, 4.71, 11.29], [-9.32, 4.71, 11.29], [-7.99, 2.83, 12.59], [0.0, 6.59, 12.59], [-7.99, 5.65, 13.93], [0.0, 3.77, 13.93], [-9.32, 0.94, 13.93], [-6.66, 0.94, 13.93], [-0.0, 6.6, 15.26], [-8.0, 2.83, 15.25], [-10.66, 1.88, 16.59], [-7.99, 0.03, 16.58], [-6.66, 4.72, 16.58], [-9.33, 4.73, 16.61], [-8.0, 2.82, 17.96], [-0.0, 6.63, 17.99], [-7.97, 5.73, 19.1], [-10.66, 3.78, 19.12], [-9.34, 1.01, 19.21], [-6.67, 0.98, 19.17], [-9.31, 7.47, 30.88], [-9.01, 5.8, 28.53], [-10.64, 6.18, 26.2], [-9.37, 7.2, 23.91], [-9.22, 5.33, 21.57], [-0.59, 1.99, 30.88], [-0.29, 0.32, 28.53], [-1.92, 0.7, 26.2], [-0.71, 1.68, 23.9], [-0.26, -0.06, 21.53], [-10.28, 4.73, 30.88], [-9.97, 3.06, 28.53], [-0.95, 3.44, 26.2], [-10.34, 4.41, 23.93], [-10.14, 2.56, 21.62], [-3.49, 1.31, 30.88], [-3.19, 7.17, 28.53], [-4.83, 0.01, 26.2], [-3.56, 1.13, 23.87], [-3.08, 7.17, 21.57], [-2.53, 4.05, 30.88], [-2.22, 2.38, 28.53], [-3.86, 2.75, 26.2], [-2.58, 3.8, 23.9], [-2.35, 2.34, 21.28], [-1.56, 6.79, 30.88], [-1.25, 5.12, 28.53], [-2.89, 5.49, 26.2], [-1.61, 6.52, 23.91], [-1.3, 4.88, 21.59], [-6.4, 0.62, 30.88], [-6.1, 6.49, 28.53], [-7.73, 6.86, 26.2], [-6.41, 0.39, 23.88], [-5.73, 6.34, 20.88], [-5.43, 3.36, 30.88], [-5.13, 1.69, 28.53], [-6.76, 2.07, 26.2], [-5.51, 3.19, 23.88], [-5.27, 1.67, 21.58], [-4.46, 6.1, 30.88], [-4.16, 4.43, 28.53], [-5.79, 4.81, 26.2], [-4.5, 5.93, 23.84], [-4.12, 4.33, 21.62], [-8.34, 2.68, 30.88], [-8.04, 1.01, 28.53], [-9.67, 1.38, 26.2], [-8.32, 2.44, 23.78], [-8.0, 0.39, 21.6], [-7.37, 5.42, 30.88], [-7.07, 3.75, 28.53], [-8.7, 4.12, 26.2], [-7.35, 5.23, 23.66], [-7.56, 3.26, 20.9]], "largest_force_eV_per_A": 0.062}, "run_times": ["structure search with the learned potential PET-MAD and D3 (115 atoms): 177 s on 16 vCPUs (AMD EPYC).", "r²SCAN+rVV10 relaxation of a slab in our DFT code, 7 runs (55 to 115 atoms): 50 to 921 s each on 16 vCPUs (AMD EPYC, Intel Xeon).", "r²SCAN+rVV10 single point of a slab in our DFT code, 7 runs (55 to 115 atoms): 111 to 1,130 s each on 16 vCPUs (Intel Xeon)."]}